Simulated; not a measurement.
{"material": "SrHf₀.₇₅Ti₀.₂₅O₃/SrSn₀.₅Ge₀.₅O₃ on SrHf₀.₇₅Ti₀.₂₅O₃(001)", "family": "junctions of perovskite oxides", "design": {"substrate": "SrHf0.75Ti0.25O3", "face": "001", "first": "SrHf0.75Ti0.25O3", "second": "SrSn0.5Ge0.5O3"}, "junction": "SrHf₀.₇₅Ti₀.₂₅O₃/SrSn₀.₅Ge₀.₅O₃ on SrHf₀.₇₅Ti₀.₂₅O₃(001)", "structure": "perovskite", "substrate": "SrHf₀.₇₅Ti₀.₂₅O₃", "face": "(001)", "method": {"program": "dft", "version": "0.2.0 for most permittivities and relaxations of superlattices", "settings": "PAW at 520 eV. Each layer is relaxed in r²SCAN as a strained bulk crystal. Its band edges are those of a dielectric-dependent hybrid, which is PBE0 with its share of exact exchange set once to the inverse of the layer's electronic permittivity in r²SCAN. r²SCAN adds the shifts from a finer k-mesh and from spin–orbit coupling. The potentials at the atoms of an r²SCAN superlattice line up the two layers, whose middles are held while the interfaces relax, and the barriers are the mean of its two interfaces'."}, "check_against_measurements": {"summary": "The barrier for holes was compared with five measured junctions (Schafranek et al., 2011; Treske et al., 2015; Baniecki et al., 2017; Kim et al., 2019; Hoffmann et al., 2026), which are too few for a verdict. Two of the five are photoemission values that their authors think 0.3 and 0.4 eV too small, and two more junctions were left out since laboratories disagree. Its mean error was 0.58 eV in a value, more than the measured values' mean size of 0.34 eV, and 0.43 eV in a change between two junctions, which beats predicting no change (0.73 eV) only through one of the five. Two barriers calculated as 1.1 eV were measured as 0.16 and 0.30 eV, and one calculated as −0.54 eV as 0.15 eV. HSE06, which hadn't been chosen beforehand, did better on the same five, with 0.37 eV in a value and 0.16 eV in a change. The barrier for electrons did worse than predicting no change, with a mean error of 1.2 eV on six junctions, whose values were derived from valence offsets and gaps, or from tunnelling fits that their authors call underestimates (Kim et al., 2017 and 2019; Cho et al., 2021). Alloys and the gaps are unchecked.", "properties": {"barrier for holes": {"bar": "missed, with too few cases, an error in a change of 0.43 eV, against a bar of 0.35 and 0.73 for predicting no change, and an error in a value of 0.58 eV, against a bar of 0.17", "least_change_taken_as_resolved": "0.75 eV"}}, "failed": {"barrier for electrons": "an error in a change of 0.83 eV, against a bar of 0.13 and 0.27 for predicting no change"}}, "warnings": "An alloy is one small ordered cell, the interfaces are undoped, and the atoms don't vibrate. Whether a layer could be grown, or would relax its strain, separate or take another structure, is untested. Each bulk layer keeps a centre of inversion, so a ferroelectric is calculated unpolarised. The superlattice's free planes can polarise. In five junctions with a titanate, barring their moves in the plane changed the r²SCAN line-up by up to 0.05 eV. Relaxed in the DFT code's r²SCAN, eleven alloys' lattice constants lay from 0.1% below to 0.8% above the interpolated ones, so an alloy's strains can be out by that much. Two B cations in equal amounts are in rock-salt order, whose gap may be far from a random alloy's. The layers share an AO plane at one interface and a BO₂ plane at the other, and the barriers are the mean of the two. Those planes leave no charge even where the cations' valences differ, so any electron gas is left out.", "definitions": "The barrier for electrons is the second layer's conduction edge less the first's, and that for holes is the first's valence edge less the second's. Of the four methods, the last is the result, and the only one that the check against measurements speaks of. The substrate only sets the lattice in the plane. Strain is positive under tension, against a lattice that in an alloy is interpolated linearly between calculated ones.", "barriers_from_the_first_layer_into_the_second_eV": {"r²SCAN": {"electrons": -1.285, "holes": -0.178}, "HSE06": {"electrons": -1.63, "holes": -0.068}, "dielectric-dependent hybrid": {"electrons": -1.635, "holes": -0.023}, "that hybrid with spin–orbit coupling": {"electrons": -1.629, "holes": -0.023}}, "calculated_alignment": "between straddling and staggered, as one barrier is under 0.1 eV", "layers": [{"material": "SrHf₀.₇₅Ti₀.₂₅O₃", "is_an_ordered_model_of_an_alloy": true, "strains_along_the_cell_vectors_in_the_plane_percent": [0.0, 0.0], "principal_strains_in_the_plane_percent": [0.0, 0.0], "strain_along_the_growth_percent": 0.19, "mean_bonds_A": {"Hf–O": 2.074, "Ti–O": 1.985}, "mean_B_O_B_angles_degrees": {"in the plane": 160.8, "across the plane": 161.6}, "electronic_permittivity_r2scan": 4.41, "share_of_exact_exchange": 0.227, "orbitals_of_the_edges_r2scan": {"valence": {"O 2p": 0.997}, "conduction": {"O 2p": 0.025, "Hf 5d": 0.212, "Ti 3d": 0.76}}, "gap_eV": {"r²SCAN": 3.186, "HSE06": 4.33, "dielectric-dependent hybrid": 4.865, "that hybrid with spin–orbit coupling": 4.862}, "structure_before_relaxing_A": {"symbols": ["O", "O", "O", "O", "O", "O", "O", "O", "O", "O", "O", "O", "Hf", "Hf", "Hf", "Ti", "Sr", "Sr", "Sr", "Sr"], "cell": [[5.716, 0.0, 0.0], [0.0, 5.716, 0.0], [0.0, 0.0, 8.083]], "positions": [[1.2861, 1.5719, -0.202091], [4.1441, 1.2861, 0.202091], [1.5719, 4.4299, -0.202091], [4.4299, 4.1441, 0.202091], [0.285777, 0.0, 2.02075], [2.572223, 2.858, 2.02075], [1.2861, 1.5719, 4.243591], [4.1441, 1.2861, 3.839409], [1.5719, 4.4299, 4.243591], [4.4299, 4.1441, 3.839409], [-0.285777, 0.0, 6.06225], [3.143777, 2.858, 6.06225], [0.0, 0.0, 0.0], [2.858, 2.858, 0.0], [0.0, 0.0, 4.0415], [2.858, 2.858, 4.0415], [2.858, 0.0, 2.02075], [0.0, 2.858, 2.02075], [2.858, 0.0, 6.06225], [0.0, 2.858, 6.06225]]}, "structure_after_relaxing_A": {"symbols": ["O", "O", "O", "O", "O", "O", "O", "O", "O", "O", "O", "O", "Hf", "Hf", "Hf", "Ti", "Sr", "Sr", "Sr", "Sr"], "cell": [[5.716, 0.0, 0.0], [0.0, 5.716, 0.0], [0.00387, -0.011829, 8.098737]], "positions": [[1.178507, 1.674827, 7.850581], [4.029379, 1.173994, 0.232025], [1.690491, 4.530177, 7.866712], [4.541363, 4.029345, 0.248156], [0.338347, 0.063318, 2.032557], [2.549693, 2.895969, 2.088941], [1.395124, 1.534215, 4.28207], [4.177596, 1.384816, 3.828958], [1.542274, 4.319356, 4.269779], [4.324747, 4.169957, 3.816667], [5.381523, -0.075147, 6.06618], [3.170178, 2.808202, 6.009796], [-0.0, -0.0, -0.0], [2.858, 2.858, -0.0], [0.001935, -0.005914, 4.049369], [2.859935, 2.852086, 4.049369], [2.869961, -0.10904, 2.082643], [-0.009292, 2.760959, 2.085108], [2.849909, 0.097211, 6.016094], [0.013162, 2.943212, 6.013629]]}}, {"material": "SrSn₀.₅Ge₀.₅O₃", "is_an_ordered_model_of_an_alloy": true, "strains_along_the_cell_vectors_in_the_plane_percent": [2.97, 2.97], "principal_strains_in_the_plane_percent": [2.97, 2.97], "strain_along_the_growth_percent": -2.15, "mean_bonds_A": {"Sn–O": 2.075, "Ge–O": 1.929}, "mean_B_O_B_angles_degrees": {"in the plane": 168.5, "across the plane": 162.1}, "electronic_permittivity_r2scan": 4.24, "share_of_exact_exchange": 0.236, "orbitals_of_the_edges_r2scan": {"valence": {"O 2p": 1.0}, "conduction": {"O 2s": 0.206, "O 2p": 0.234, "Sn 5s": 0.295, "Ge 4s": 0.231, "Sr 5s": 0.03}}, "gap_eV": {"r²SCAN": 1.723, "HSE06": 2.632, "dielectric-dependent hybrid": 3.207, "that hybrid with spin–orbit coupling": 3.211}, "structure_before_relaxing_A": {"symbols": ["O", "O", "O", "O", "O", "O", "O", "O", "O", "O", "O", "O", "Sn", "Ge", "Ge", "Sn", "Sr", "Sr", "Sr", "Sr"], "cell": [[5.716, 0.0, 0.0], [0.0, 5.716, 0.0], [0.0, 0.0, 7.713244]], "positions": [[1.2861, 1.5719, -0.192838], [4.1441, 1.2861, 0.192838], [1.5719, 4.4299, -0.192838], [4.4299, 4.1441, 0.192838], [0.285789, 0.0, 1.928311], [2.572211, 2.858, 1.928311], [1.2861, 1.5719, 4.04946], [4.1441, 1.2861, 3.663783], [1.5719, 4.4299, 4.04946], [4.4299, 4.1441, 3.663783], [-0.285789, 0.0, 5.784933], [3.143789, 2.858, 5.784933], [0.0, 0.0, 0.0], [2.858, 2.858, 0.0], [0.0, 0.0, 3.856622], [2.858, 2.858, 3.856622], [2.858, 0.0, 1.928311], [0.0, 2.858, 1.928311], [2.858, 0.0, 5.784933], [0.0, 2.858, 5.784933]]}, "structure_after_relaxing_A": {"symbols": ["O", "O", "O", "O", "O", "O", "O", "O", "O", "O", "O", "O", "Sn", "Ge", "Ge", "Sn", "Sr", "Sr", "Sr", "Sr"], "cell": [[5.716, 0.0, 0.0], [0.0, 5.716, 0.0], [0.025373, 0.0, 7.681193]], "positions": [[1.500112, 1.477663, 7.478773], [4.236195, 1.472658, 0.202577], [1.505178, 4.243342, 7.478617], [4.241261, 4.238337, 0.20242], [0.308298, 0.001006, 2.005297], [2.562388, 2.859006, 1.8353], [1.390881, 1.385342, 4.043174], [4.345425, 1.380337, 3.638176], [1.395947, 4.335663, 4.043017], [4.350492, 4.330658, 3.63802], [5.433074, -0.001006, 5.675896], [3.178984, 2.856994, 5.845894], [0.0, 0.0, 0.0], [2.858, 2.858, 0.0], [0.012686, 0.0, 3.840597], [2.870686, 2.858, 3.840597], [2.867401, -0.002098, 1.921237], [0.003285, 2.855902, 1.91936], [2.873972, 0.002098, 5.759957], [0.022087, 2.860098, 5.761833]]}}], "superlattice": {"thicknesses_A": {"SrHf₀.₇₅Ti₀.₂₅O₃": 22.3, "SrSn₀.₅Ge₀.₅O₃": 25.0}, "atoms_held": [1, 3, 6, 8, 11, 14, 17, 20, 23, 26, 29, 31, 34, 36, 39, 42, 45, 48, 51, 53, 56, 59, 63, 66, 70, 73, 76, 79, 82, 85, 89, 92, 95, 98, 102, 105, 108, 111, 115, 118], "structure_before_relaxing_A": {"symbols": ["O", "O", "O", "O", "O", "O", "O", "O", "O", "O", "O", "O", "O", "O", "O", "O", "O", "O", "O", "O", "O", "O", "O", "O", "O", "O", "O", "O", "O", "O", "O", "O", "O", "Hf", "Hf", "Hf", "Hf", "Hf", "Hf", "Hf", "Hf", "Ti", "Ti", "Ti", "Sr", "Sr", "Sr", "Sr", "Sr", "Sr", "Sr", "Sr", "Sr", "Sr", "Sr", "O", "O", "O", "O", "O", "O", "O", "O", "O", "O", "O", "O", "O", "O", "O", "O", "O", "O", "O", "O", "O", "O", "O", "O", "O", "O", "O", "O", "O", "O", "O", "O", "O", "O", "O", "O", "O", "O", "O", "Sn", "Sn", "Sn", "Ge", "Ge", "Ge", "Ge", "Ge", "Ge", "Ge", "Sn", "Sn", "Sn", "Sr", "Sr", "Sr", "Sr", "Sr", "Sr", "Sr", "Sr", "Sr", "Sr", "Sr", "Sr", "Sr"], "cell": [[5.716, 0.0, 0.0], [0.0, 5.716, 0.0], [0.093105, -0.03253, 47.235404]], "positions": [[1.267742, 1.654126, 46.987248], [1.178507, 1.674827, 7.850581], [1.182377, 1.662998, 15.949318], [4.033249, 1.162165, 8.330762], [4.037119, 1.150336, 16.429499], [1.779726, 4.509476, 47.003379], [1.690491, 4.530177, 7.866712], [1.694361, 4.518348, 15.965449], [4.545233, 4.017516, 8.346893], [4.549103, 4.005687, 16.44563], [0.338347, 0.063318, 2.032557], [0.342217, 0.051489, 10.131294], [0.346087, 0.03966, 18.230031], [2.549693, 2.895969, 2.088941], [2.553563, 2.88414, 10.187678], [2.557433, 2.872311, 18.286415], [1.395124, 1.534215, 4.28207], [1.398994, 1.522386, 12.380807], [1.402864, 1.510557, 20.479544], [4.177596, 1.384816, 3.828958], [4.181466, 1.372987, 11.927695], [4.185336, 1.361158, 20.026432], [1.542274, 4.319356, 4.269779], [1.546144, 4.307527, 12.368516], [1.550014, 4.295698, 20.467253], [4.324747, 4.169957, 3.816667], [4.328617, 4.158128, 11.915404], [4.332487, 4.146299, 20.014141], [5.381523, 5.640853, 6.06618], [5.385393, 5.629024, 14.164917], [3.170178, 2.808202, 6.009796], [3.174048, 2.796373, 14.108533], [3.177918, 2.784544, 22.20727], [-0.0, -0.0, -0.0], [5.71987, 5.704171, 8.098737], [5.72374, 5.692342, 16.197474], [2.86187, 2.846171, 8.098737], [2.86574, 2.834342, 16.197474], [5.717935, 5.710086, 4.049369], [5.721805, 5.698257, 12.148106], [5.725675, 5.686428, 20.246843], [2.859935, 2.852086, 4.049369], [2.863805, 2.840257, 12.148106], [2.867675, 2.828428, 20.246843], [2.869961, 5.60696, 2.082643], [2.873831, 5.595131, 10.18138], [2.877701, 5.583302, 18.280117], [5.706708, 2.760959, 2.085108], [5.710578, 2.74913, 10.183845], [5.714448, 2.737301, 18.282582], [2.849909, 0.097211, 6.016094], [2.853779, 0.085382, 14.114831], [0.013162, 2.943212, 6.013629], [5.733032, 2.931383, 14.112366], [5.736902, 2.919554, 22.211103], [1.491725, 1.445133, 23.989405], [1.517098, 1.445133, 31.670598], [1.542471, 1.445133, 39.351791], [4.253181, 1.440128, 24.394402], [4.278554, 1.440128, 32.075595], [4.303927, 1.440128, 39.756788], [4.236195, 1.472658, 0.202577], [1.496791, 4.210812, 23.989249], [1.522164, 4.210812, 31.670442], [1.547537, 4.210812, 39.351635], [4.258247, 4.205807, 24.394245], [4.28362, 4.205807, 32.075438], [4.308993, 4.205807, 39.756631], [4.241261, 4.238337, 0.20242], [0.325284, 5.684476, 26.197122], [0.350657, 5.684476, 33.878315], [0.37603, 5.684476, 41.559508], [2.579374, 2.826476, 26.027125], [2.604747, 2.826476, 33.708318], [2.63012, 2.826476, 41.389511], [1.407867, 1.352812, 28.234999], [1.43324, 1.352812, 35.916192], [1.458613, 1.352812, 43.597385], [4.362411, 1.347807, 27.830001], [4.387784, 1.347807, 35.511194], [4.413157, 1.347807, 43.192387], [1.412933, 4.303133, 28.234842], [1.438306, 4.303133, 35.916035], [1.463679, 4.303133, 43.597228], [4.367478, 4.298128, 27.829845], [4.392851, 4.298128, 35.511038], [4.418224, 4.298128, 43.192231], [5.424687, 5.682464, 22.186528], [5.45006, 5.682464, 29.867721], [5.475433, 5.682464, 37.548914], [5.500806, 5.682464, 45.230107], [3.19597, 2.824464, 30.037719], [3.221343, 2.824464, 37.718912], [3.246716, 2.824464, 45.400105], [5.732986, 5.68347, 24.191825], [5.758359, 5.68347, 31.873018], [5.783732, 5.68347, 39.554211], [2.874986, 2.82547, 24.191825], [2.900359, 2.82547, 31.873018], [2.925732, 2.82547, 39.554211], [2.858, 2.858, -0.0], [5.745672, 5.68347, 28.032422], [5.771045, 5.68347, 35.713615], [5.796418, 5.68347, 43.394808], [2.887672, 2.82547, 28.032422], [2.913045, 2.82547, 35.713615], [2.938418, 2.82547, 43.394808], [2.884387, 5.681372, 26.113062], [2.90976, 5.681372, 33.794255], [2.935133, 5.681372, 41.475448], [5.736271, 2.823372, 26.111185], [5.761644, 2.823372, 33.792378], [5.787017, 2.823372, 41.473571], [2.865585, 5.685568, 22.270589], [2.890958, 5.685568, 29.951782], [2.916331, 5.685568, 37.632975], [2.941704, -0.030432, 45.314168], [5.755073, 2.827568, 29.953658], [5.780446, 2.827568, 37.634851], [0.089819, 2.827568, 45.316044]]}, "structure_after_relaxing_A": {"symbols": ["O", "O", "O", "O", "O", "O", "O", "O", "O", "O", "O", "O", "O", "O", "O", "O", "O", "O", "O", "O", "O", "O", "O", "O", "O", "O", "O", "O", "O", "O", "O", "O", "O", "Hf", "Hf", "Hf", "Hf", "Hf", "Hf", "Hf", "Hf", "Ti", "Ti", "Ti", "Sr", "Sr", "Sr", "Sr", "Sr", "Sr", "Sr", "Sr", "Sr", "Sr", "Sr", "O", "O", "O", "O", "O", "O", "O", "O", "O", "O", "O", "O", "O", "O", "O", "O", "O", "O", "O", "O", "O", "O", "O", "O", "O", "O", "O", "O", "O", "O", "O", "O", "O", "O", "O", "O", "O", "O", "O", "Sn", "Sn", "Sn", "Ge", "Ge", "Ge", "Ge", "Ge", "Ge", "Ge", "Sn", "Sn", "Sn", "Sr", "Sr", "Sr", "Sr", "Sr", "Sr", "Sr", "Sr", "Sr", "Sr", "Sr", "Sr", "Sr"], "cell": [[5.716, 0.0, 0.0], [0.0, 5.716, 0.0], [0.093105, -0.03253, 47.235404]], "positions": [[1.575499, 1.442022, 47.146568], [1.178507, 1.674827, 7.850581], [1.182225, 1.663347, 15.95228], [4.033249, 1.162165, 8.330762], [4.03108, 1.140712, 16.427379], [1.566702, 4.182825, 47.137787], [1.690491, 4.530177, 7.866712], [1.697837, 4.517277, 15.973681], [4.545233, 4.017516, 8.346893], [4.557021, 3.996901, 16.446538], [0.282387, -0.01311, 2.03816], [0.342217, 0.051489, 10.131294], [0.339126, 0.043949, 18.230534], [2.595233, 2.863168, 2.007061], [2.553563, 2.88414, 10.187678], [2.576311, 2.862969, 18.29934], [1.389499, 1.532928, 4.237422], [1.398994, 1.522386, 12.380807], [1.438459, 1.487696, 20.456095], [4.174105, 1.386951, 3.829376], [4.181466, 1.372987, 11.927695], [4.208525, 1.381324, 20.049485], [1.53886, 4.311023, 4.235014], [1.546144, 4.307527, 12.368516], [1.538082, 4.27021, 20.444901], [4.310402, 4.17025, 3.823899], [4.328617, 4.158128, 11.915404], [4.323647, 4.160008, 20.042633], [5.388036, 5.634466, 6.063936], [5.385393, 5.629024, 14.164917], [3.15497, 2.808892, 5.990074], [3.174048, 2.796373, 14.108533], [3.143191, 2.823484, 22.269436], [-0.006224, -0.012673, 0.039263], [5.71987, 5.704171, 8.098737], [5.723746, 5.69175, 16.197504], [2.86187, 2.846171, 8.098737], [2.869217, 2.832624, 16.201501], [5.712268, 5.733604, 4.047549], [5.721805, 5.698257, 12.148106], [5.732976, 5.658432, 20.239905], [2.876218, 2.879077, 4.024146], [2.863805, 2.840257, 12.148106], [2.854872, 2.796343, 20.255085], [2.850905, 5.687915, 2.018643], [2.873831, 5.595131, 10.18138], [2.878969, 5.585216, 18.300757], [5.703758, 2.839658, 2.015343], [5.710578, 2.74913, 10.183845], [5.714947, 2.737042, 18.302466], [2.846935, 0.098175, 5.994364], [2.853779, 0.085382, 14.114831], [0.020145, 2.946121, 5.993086], [5.733032, 2.931383, 14.112366], [5.743101, 2.826815, 22.265223], [1.508092, 1.437793, 23.962539], [1.517098, 1.445133, 31.670598], [1.543062, 1.445083, 39.363787], [4.262517, 1.464361, 24.375688], [4.278554, 1.440128, 32.075595], [4.304718, 1.437794, 39.766998], [4.22691, 1.473443, 0.258842], [1.491743, 4.203672, 23.957383], [1.522164, 4.210812, 31.670442], [1.549571, 4.210955, 39.359749], [4.243638, 4.212838, 24.370782], [4.28362, 4.205807, 32.075438], [4.311413, 4.204136, 39.764526], [4.21956, 4.231801, 0.25], [0.332346, 5.68113, 26.196052], [0.350657, 5.684476, 33.878315], [0.369928, 5.673841, 41.573595], [2.573895, 2.829749, 26.007894], [2.604747, 2.826476, 33.708318], [2.639437, 2.829152, 41.409534], [1.410354, 1.349007, 28.230709], [1.43324, 1.352812, 35.916192], [1.471562, 1.339404, 43.612281], [4.36973, 1.35554, 27.818129], [4.387784, 1.347807, 35.511194], [4.424059, 1.352044, 43.22468], [1.403817, 4.301503, 28.234355], [1.438306, 4.303133, 35.916035], [1.460186, 4.288653, 43.618321], [4.362031, 4.309658, 27.820716], [4.392851, 4.298128, 35.511038], [4.412491, 4.300656, 43.232682], [5.438634, 5.689626, 22.24531], [5.446081, 5.688654, 29.867724], [5.475433, 5.682464, 37.548914], [5.561967, 5.684986, 45.242727], [3.193872, 2.825529, 30.030242], [3.221343, 2.824464, 37.718912], [3.228747, 2.813574, 45.450274], [5.731795, 5.68806, 24.211012], [5.758359, 5.68347, 31.873018], [5.784543, 5.682376, 39.560274], [2.884989, 2.829841, 24.14055], [2.900359, 2.82547, 31.873018], [2.927651, 2.824778, 39.565852], [2.842641, 2.845802, 0.110772], [5.745251, 5.68705, 28.034658], [5.771045, 5.68347, 35.713615], [5.795824, 5.676546, 43.40969], [2.885114, 2.829239, 28.016237], [2.913045, 2.82547, 35.713615], [2.941916, 2.81812, 43.431743], [2.886812, 5.691712, 26.102035], [2.90976, 5.681372, 33.794255], [2.936666, 5.677059, 41.492732], [5.735681, 2.834846, 26.103808], [5.761644, 2.823372, 33.792378], [5.789445, 2.823819, 41.490189], [2.869742, 5.687602, 22.263093], [2.888586, 5.685368, 29.948927], [2.916331, 5.685568, 37.632975], [2.940247, -0.045395, 45.337678], [5.754611, 2.825258, 29.951194], [5.780446, 2.827568, 37.634851], [0.091001, 2.808504, 45.334265]]}}, "run_times": ["r²SCAN relaxation of a strained layer in the DFT code, 4 runs (20 atoms): 45 to 88 s each on 16 vCPUs (AMD EPYC, Intel Xeon).", "r²SCAN bands and permittivity of a strained layer in the DFT code, 2 runs (20 atoms): 123 to 299 s each on 16 vCPUs (AMD EPYC, Intel Xeon).", "r²SCAN, HSE06, dielectric-dependent hybrid and spin–orbit levels of a strained layer in the DFT code, 2 runs (20 atoms): 187 to 397 s each on 16 vCPUs (Intel Xeon).", "r²SCAN relaxation of the superlattice (120 atoms): 465 s on 16 vCPUs (Intel Xeon)."]}